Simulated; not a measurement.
{"material": "amorphous Sn₅₂Ga₂₈In₂₀ oxide", "nominal_atomic_percent": {"Ga": 10.14, "In": 7.25, "O": 63.77, "Sn": 18.84}, "how_its_cells_were_made": "The learned potential PET-MAD-S 1.6 cooled 6 melts of about 101 atoms (starting temperature 3300 to 3900 K) at 73 to 85 K/ps, with its pressure corrected to DFT's, to 45% of their starting temperature, and then to 300 K in a few ps. VASP, in r²SCAN+rVV10 without spin, then relaxed each glass's atoms and volume at 0 K. Springs kept the hot anions from pairing. So fast a quench leaves more disorder than a real glass has, and the composition may really crystallise or unmix.", "cell": "Number 1 of 6. One cell's values scatter about the glass's.", "atoms_in_the_cell": {"Ga": 10, "In": 8, "O": 65, "Sn": 19}, "structure": {"method": "A learned potential's quench, last relaxed in r²SCAN+rVV10 by our DFT code.", "cubic_cell_side_angstrom": 10.839, "positions_angstrom": {"Ga": [[10.63, 5.67, 9.12], [0.03, 3.86, 0.34], [5.64, 2.98, 9.27], [8.31, 3.01, 1.36], [9.63, 7.05, 1.41], [8.93, 2.58, 8.89], [6.46, 4.5, 3.68], [5.48, 7.84, 6.52], [3.47, 4.49, 2.04], [10.44, 3.51, 6.52]], "In": [[1.8, 6.65, 0.42], [8.29, 5.7, 6.85], [7.79, 7.9, 9.65], [5.72, 0.81, 1.02], [2.39, 9.63, 2.03], [6.95, 0.0, 8.44], [0.27, 1.63, 2.37], [2.26, 8.01, 8.11]], "O": [[1.99, 10.81, 6.59], [6.49, 6.32, 2.81], [0.95, 9.23, 3.87], [8.2, 6.49, 0.36], [4.27, 5.57, 0.89], [6.88, 4.0, 1.88], [4.72, 2.19, 10.65], [3.17, 9.77, 8.92], [1.93, 4.84, 6.86], [1.41, 10.77, 0.52], [6.92, 2.79, 4.7], [2.1, 6.27, 4.34], [9.15, 3.36, 10.61], [6.68, 6.82, 7.72], [5.92, 10.29, 10.16], [9.49, 6.98, 8.41], [10.19, 10.53, 6.43], [8.91, 7.52, 5.78], [1.39, 6.61, 9.23], [10.03, 1.06, 9.32], [4.53, 0.35, 5.39], [0.91, 2.32, 6.98], [10.25, 1.44, 4.36], [6.21, 9.72, 2.08], [7.72, 10.69, 4.03], [4.85, 1.39, 7.92], [5.99, 7.61, 10.67], [10.08, 10.78, 1.85], [3.65, 9.05, 3.62], [5.11, 1.09, 3.12], [1.71, 5.16, 1.91], [3.94, 4.02, 8.84], [1.91, 3.62, 4.15], [10.04, 3.47, 2.24], [6.23, 4.79, 9.88], [4.09, 7.23, 8.88], [8.35, 9.33, 8.22], [9.52, 4.41, 8.02], [0.92, 8.06, 6.48], [3.58, 8.52, 6.36], [8.69, 8.33, 2.65], [3.82, 10.74, 0.9], [9.82, 6.19, 3.04], [10.62, 5.7, 0.22], [4.56, 6.02, 6.34], [9.07, 2.29, 6.84], [6.99, 0.74, 6.47], [7.36, 5.49, 5.01], [7.24, 1.95, 9.23], [3.34, 2.66, 1.92], [0.23, 8.19, 0.9], [7.71, 1.28, 1.47], [8.61, 9.48, 0.11], [1.14, 2.47, 0.71], [3.86, 2.88, 5.7], [6.19, 3.86, 7.48], [2.24, 1.54, 9.05], [6.25, 8.36, 4.88], [10.18, 4.67, 5.22], [0.35, 9.49, 8.83], [0.78, 4.03, 9.42], [4.5, 4.39, 3.69], [1.95, 0.83, 3.53], [5.6, 9.39, 7.57], [3.1, 8.2, 0.67]], "Sn": [[6.28, 5.84, 0.83], [0.64, 0.57, 8.07], [8.39, 1.32, 5.2], [5.13, 5.59, 8.33], [7.86, 7.21, 4.05], [3.54, 2.08, 3.83], [2.29, 8.14, 4.89], [3.21, 4.86, 5.33], [9.89, 8.61, 7.18], [10.53, 9.95, 10.79], [0.73, 0.05, 4.99], [5.52, 10.07, 3.95], [0.4, 4.91, 3.55], [4.51, 8.87, 10.23], [8.19, 10.18, 2.07], [2.2, 3.42, 8.19], [2.82, 1.49, 0.16], [5.71, 2.3, 6.31], [3.98, 10.53, 7.22]]}}, "density": {"method": "The volume that VASP's r²SCAN+rVV10 gave after the learned potential's quench.", "known_error": "It was 4% from the measured density (root mean square) in 45 oxide glasses and dense films.", "g_per_cm3": 6.4}, "thermal_conductivity": {"method": "Calculated by the harmonic theory of Allen and Feldman, in r²SCAN+rVV10 without spin, by our plane-wave PAW DFT code. That relaxed the cell's atoms again at its volume, to 0.003 eV/Å, and found its force constants by perturbation theory, at 500 eV and Γ. They were interpolated to 4×4×4 wavevectors, with the long-ranged forces of the Born charges. A mode's diffusivity sums its couplings to the others by the heat flux, and we gave that sum's delta function a Gaussian's standard deviation of 1.1 meV, which is four spacings of the lower half of the modes. The modes have Bose–Einstein statistics, and the structure is frozen at every temperature. Anharmonicity, the long free paths of sound waves, any electrons' heat and a film's interfaces are left out.", "known_error": "It usually reads low, and it failed its check on films. For about 55 bulk oxide glasses at room temperature, it gave a median 0.8 of the measured value, and 0.65 to 1.1 for eight in ten. About a quarter of those were measured as diffusivities, which we multiplied by our own heat capacities. For 19 oxide and nitride films the median was 0.8 too, but that range was 0.5 to 1.6, and it predicted the changes between one laboratory's films no better than assuming none. In–Zn and In–Ga–Zn oxides read 0.45 to 0.75, and no oxide of Hf or Zr could be checked. Other temperatures are nearly unchecked, and the cold values can be much lower still, as Si₃N₄'s was at 100 K.", "at_300_k_w_per_m_k": 0.848, "along_x_y_and_z_at_300_k_w_per_m_k": [0.825, 0.837, 0.88], "by_temperature_w_per_m_k": {"100 K": 0.462, "150 K": 0.616, "200 K": 0.722, "250 K": 0.796, "300 K": 0.848, "400 K": 0.912, "500 K": 0.947, "600 K": 0.968}}, "dielectric_response": {"method": "Perturbation theory in r²SCAN+rVV10 by our DFT code, on a shifted 2×2×2 mesh, with the ions' part from the harmonic modes at Γ. One soft mode can dominate that part in a cell.", "known_error": "These weren't themselves checked against measurements. In 356 oxide cells both constants were a median 2% above those of a method in VASP, whose static constant erred by about 25% against measured oxides. That one was 1.6 to 1.8 times too high for five of nine films with much La or Zr, and only 0.4 to 0.6 of the four highest measured constants, those of Nb₂O₅, SrTa₂O₆, LaLuO₃ and a bismuth borate.", "electronic_dielectric_constant": 4.22, "static_dielectric_constant": 17.0, "mean_born_charges_e": {"Ga": 3.12, "In": 3.34, "O": -2.08, "Sn": 4.06}}, "run_times": ["r²SCAN+rVV10 relaxation, perturbation theory with a field and Allen–Feldman sums in our DFT code (102 atoms): 657 s on 16 vCPUs (AMD EPYC)."]}